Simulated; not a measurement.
{"formula": "Ba3Rh(BO3)3", "space_group": "R-3", "property": "dielectric response", "method": {"name": "r²SCAN perturbation theory, at 0 K", "program": "dft", "known_error": "In our tests against measurements, in r²SCAN, electronic permittivities under 5, in transition metals' compounds, were typically 10% off (4 crystals), and static ones under 20 were 4% off (85, mostly measured at room temperature)."}, "notes": ["The indices and the reflectance, at normal incidence, hold well below the gap and above the vibrations, and the polarisability is by Clausius and Mossotti's relation. A single permittivity is a mean over directions, and the single index and the reflectance follow from the mean electronic permittivity. The principal indices are listed lowest first, and the birefringence is their spread.", "Tensors have x along a and y in the plane of a and b, and a Born tensor is that of the atom at its site's listed position, with a row for each direction of the field. An element's sites are numbered in the structure's order.", "The listed frequencies are harmonic, at Γ and transverse, with each degenerate set given once. Stability away from Γ wasn't calculated.", "The remaining notes are on the crystal's structure and ground state.", "In our tests on compounds of Rh, Ir, Pd, Pt or Au with oxygen or a halogen, the gap in r²SCAN was typically 30 to 50% narrower than HSE06's, which may itself be too wide."], "structure": {"cell": {"a": 12.573, "c": 9.276}, "sites": [["Ba", "18f", 0.0372, 0.4699, 0.3014], ["Rh", "3a", 0, 0, 0], ["Rh", "3b", 0, 0, 0.5], ["B", "18f", 0.051, 0.1758, 0.2339], ["O", "18f", 0.0135, 0.2549, 0.1863], ["O", "18f", 0.0224, 0.8854, 0.1453], ["O", "18f", 0.0452, 0.1555, 0.3822]], "relaxed_in": "r²SCAN", "starting_structure": "a guess, made by putting other elements into another crystal's structure, and relaxing or resizing it with learned potentials"}, "values": {"static_permittivity": 10.4, "electronic_permittivity": 3.79, "ionic_permittivity": 6.59, "refractive_index": 1.95, "principal_refractive_indices": [1.9, 1.9, 2.036], "birefringence": 0.136, "reflectance_below_the_gap": 0.103, "electronic_polarisability_Å3_per_formula_unit": 24.3, "static_permittivity_tensor": [[10.2, 0, 0], [0, 10.2, 0], [0, 0, 10.7]], "electronic_permittivity_tensor": [[3.61, 0, 0], [0, 3.61, 0], [0, 0, 4.14]], "born_charges_e": [{"site": "Ba", "mean": 2.81, "tensor": [[3.04, 0.48, -0.01], [0.47, 2.89, 0.02], [0.07, -0.23, 2.52]]}, {"site": "Rh1", "mean": 2.55, "tensor": [[1.87, 0.08, 0], [-0.08, 1.87, 0], [0, 0, 3.92]]}, {"site": "Rh2", "mean": 2.33, "tensor": [[2.01, -0.22, 0], [0.22, 2.01, 0], [0, 0, 2.97]]}, {"site": "B", "mean": 2.26, "tensor": [[1.87, -0.84, 0.06], [-1.2, 1.56, -0.61], [-0.64, -0.01, 3.34]]}, {"site": "O1", "mean": -2.12, "tensor": [[-2.18, 0.44, -0.24], [0.76, -2.24, 0.57], [-0.16, 0.31, -1.95]]}, {"site": "O2", "mean": -1.89, "tensor": [[-1.97, 0.09, -0.47], [0.17, -1.49, 0.15], [-0.86, 0.13, -2.2]]}, {"site": "O3", "mean": -1.88, "tensor": [[-1.33, 0.17, -0.34], [0.09, -1.43, 0.65], [-0.02, 0.47, -2.87]]}], "infrared_active_frequencies_cm-1": [84, 89, 108, 130, 135, 139, 156, 195, 218, 221, 232, 236, 266, 296, 296, 322, 334, 371, 378, 385, 570, 578, 614, 631, 736, 737, 912, 914, 1147, 1163, 1242, 1250], "permittivity_that_each_adds": [0.19, 0.44, 0.73, 0.74, 0.06, 0.38, 1.21, 0.1, 0.01, 0.54, 0.1, 0.3, 0.13, 0.07, 0.05, 0.3, 0.03, 0.05, 0.27, 0.2, 0.0, 0.0, 0.0, 0.02, 0.1, 0.01, 0.0, 0.0, 0.32, 0.01, 0.2, 0.0], "other_optical_frequencies_cm-1": [80, 85, 96, 103, 121, 138, 182, 201, 215, 221, 226, 236, 263, 268, 328, 340, 382, 426, 562, 570, 606, 612, 741, 745, 910, 914, 1183, 1251, 1251, 1281], "highest_polar_longitudinal_frequency_cm-1": 1296}, "ground_state": {"method": "r²SCAN", "program": "dft", "energy_above_hull_meV_per_atom": 0, "magnetic_order": "none"}, "notes_on_the_results": {"notes": ["Of the 6.59 that the ions add to the mean permittivity, 1.21 comes from the vibration at 156 cm⁻¹ (kinetic energy 52% Ba, 25% Rh and 20% O), 0.74 from that at 130 cm⁻¹ (47% Ba, 29% Rh and 19% O) and 0.73 from that at 108 cm⁻¹ (74% Ba, 14% Rh and 10% O). The lowest vibration that adds 0.1 or more is at 84 cm⁻¹ (93% Ba), and adds 0.19. The polar vibrations' mean frequency, weighted by what each adds and taken over inverse squares, is 150 cm⁻¹.", "The lowest optical vibration's kinetic energy is 97% Ba, and the highest one's 73% B and 27% O.", "The structure's symmetry forbids piezoelectricity."]}, "run_times": {"this_property": ["r²SCAN DFPT Γ-point phonons, permittivity and Born charges with their ground state (32 atoms, 54 k-points, further k-points of its own for the field's response): 93 s on 16 vCPUs (Intel Xeon)."]}}